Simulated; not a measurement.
{"formula": "Rb2PuO3", "space_group": "C2/m", "property": "magnetic ground state among collinear orders", "method": {"name": "r²SCAN+U (U = 1 eV on Pu)", "program": "dft", "known_error": "Our tests don't give its error for the magnetic order of a compound of Np or Pu, and it can choose the wrong order, or give one to a crystal that really has none."}, "notes": ["The moments are spins alone, and a site's is that within a sphere whose radius is about 0.4 of its atom's shortest bond.", "A label such as O1 counts that element's sites, in the structure's order.", "The values with spin–orbit coupling rest on a further run, with no atom moved and the spins started along c. All the others leave it out. A small change in an actinide's spin doesn't show that the coupling matters little.", "The moments on plutonium are the spins alone, without the orbital moment, which opposes the spin and is usually as large or larger. The real moments on plutonium, and their order, may be quite different, or they may vanish."], "caution": "Some of these results are doubtful; see the notes after them.", "structure": {"cell": {"a": 6.325, "b": 10.95, "c": 6.907, "beta": 108.25}, "sites": [["Rb", "2a", 0, 0, 0], ["Rb", "2d", 0, 0.5, 0.5], ["Rb", "4g", 0, 0.3451, 0], ["Pu", "4h", 0, 0.1672, 0.5], ["O", "4i", 0.1647, 0, 0.6826], ["O", "8j", 0.2366, 0.1999, 0.3137]], "relaxed_in": "r²SCAN+U (U = 1 eV on Pu)", "starting_structure": "a calculated one from the Open Quantum Materials Database"}, "values": {"magnetic_order": "ferromagnetic", "kind_of_order_is_decided_in_this_method": false, "net_moment_μB_per_formula_unit": 4.0, "magnetisation_T": 0.41, "site_moments_μB": {"Pu": 3.62, "O1": -0.04, "O2": -0.05}, "with_spin_orbit": {"sizes_of_spin_moments_μB": {"Pu": 3.46}, "net_spin_moment_μB_per_formula_unit": 3.86}, "without_it_on_the_same_k_points": {"sizes_of_spin_moments_μB": {"Pu": 3.62}, "net_spin_moment_μB_per_formula_unit": 4.0}, "list_of_orders": [{"order": "parallel spins", "energy_meV_per_magnetic_atom": 0}, {"order": "spins opposed in none of the Pu–Pu pairs at 3.64 Å, none at 3.66 Å, all at 6.88 Å and all at 6.91 Å", "energy_meV_per_magnetic_atom": 0.0}, {"order": "spins opposed in none of the Pu–Pu pairs at 3.64 Å, half at 3.66 Å, half at 6.88 Å and none at 6.91 Å", "energy_meV_per_magnetic_atom": 4.4}, {"order": "spins opposed in none of the Pu–Pu pairs at 3.64 Å, half at 3.66 Å, half at 6.88 Å and all at 6.91 Å", "energy_meV_per_magnetic_atom": 4.5}, {"order": "spins opposed in all of the Pu–Pu pairs at 3.64 Å, none at 3.66 Å, half at 6.88 Å and all at 6.91 Å", "energy_meV_per_magnetic_atom": 12.9}]}, "ground_state": {"method": "r²SCAN+U", "program": "dft", "energy_above_hull_meV_per_atom": 0}, "notes_on_the_results": {"notes": ["By their coarse meshes of k-points, the list's energies can be several meV off.", "The magnetic order is undecided, since the lowest states are too close to rank with confidence. One of them has opposed spins and no net moment, and the values are for another.", "This is the lowest state found from 17 collinear starts. The list's distances and energies, per Pu, are from rougher runs with fewer k-points, on the structure relaxed from parallel spins. With the full k-points, and relaxed only where that promised a gain, the best other state lies 0.1 meV per Pu higher. The list leaves out further states, from +4.9 up.", "An order of the f orbitals strains the crystal by up to 0.3% and shifts atoms by up to 0.02 Å, which is averaged out in the structure that is given.", "The electrons with a U may settle in several states, and this is the lowest that a search found in this cell. The orbitals with a U have less symmetry than the starting structure, and the atoms were free to follow."]}}